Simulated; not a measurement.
{"formula": "In2UCl4F2", "space_group": "C2/m", "property": "band gap", "method": {"name": "HSE06, without phonons or spin–orbit coupling", "program": "dft", "known_error": "We have no test on such magnets, and in our tests on four magnetic dioxides of actinides HSE06 missed the measured gap by 0.3 eV on average."}, "notes": ["Spin–orbit coupling, which is left out, splits a partly filled f shell, and may change this gap markedly.", "Coordinates of k are in the reciprocal axes of the conventional cell.", "The remaining notes are on the crystal's structure and ground state.", "A partly filled 5f shell has several states in r²SCAN, and a calculation can end in one that is up to 0.1 eV per atom above the lowest, with another gap and another ranking of the magnetic orders. In our tests against measurement, r²SCAN bound uranium's fluorides and chlorides too strongly, by 0.06 to 0.24 eV per atom, and most at its highest valences.", "The ground state's moments on uranium are the spins alone, without the orbital moments that spin–orbit coupling brings. The real moments on uranium, and their order, may be quite different, or they may vanish.", "r²SCAN puts the filled 5f levels of uranium too high and the empty ones too low, so the real gap may be much wider than r²SCAN's, as it was by 1.5 to 2 eV in our tests of three dioxides.", "r²SCAN+rVV10 can choose the wrong magnetic order, or give one to a crystal that really has none."], "caution": "The crystal's structure or ground state is in some doubt; see the notes after the results.", "values": {"band_gap_eV": 3.42, "gap_type": "direct", "valence_top_at": "zone-boundary point k = (1, 0, 0)", "conduction_bottom_at": "zone-boundary point k = (1, 0, 0)", "least_direct_gap_eV": 3.42, "band_gap_with_spin_orbit_eV": null}, "structure": {"cell": {"a": 11.096, "b": 7.485, "c": 5.529, "beta": 98.57}, "sites": [["In", "4i", 0.3273, 0, 0.6662], ["U", "2a", 0, 0, 0], ["Cl", "8j", 0.1145, 0.2526, 0.7784], ["F", "4i", 0.1426, 0, 0.2926]], "relaxed_in": "r²SCAN+rVV10", "starting_structure": "a calculated one from the Alexandria database"}, "ground_state": {"method": "r²SCAN+rVV10", "program": "dft", "energy_above_hull_meV_per_atom": 71, "band_gap_eV": 1.31, "band_gap_with_spin_orbit_eV": 1.08, "magnetic_order": "ferromagnetic", "kind_of_order_is_decided_in_this_method": false}, "notes_on_the_results": {"notes": ["Both edges belong to the majority spin.", "HSE06 with spin–orbit coupling isn't set up here for magnets. The change that the coupling makes in r²SCAN+rVV10 would leave a gap of 3.19 eV, but what it does to this partly filled shell there needn't hold in HSE06.", "The remaining notes are on the crystal's structure and ground state.", "The crystal's relaxation moved far from the starting structure.", "The magnetic order is undecided, since the lowest states are too close to rank with confidence."]}, "run_times": {"this_property": ["HSE06 single point with band energies, 2 runs (9 atoms, 36 k-points, bands at 5 k-points, spin-polarised): 2.0 to 2.2 min each on 16 vCPUs (AMD EPYC).", "PBEsol+U single point, 2 runs (9 atoms, 12 k-points, spin-polarised): 11 to 26 s each on 4 vCPUs (Intel Xeon).", "PBEsol+U search for the lowest filling of the orbitals (9 atoms, 12 k-points, spin-polarised, light settings): 39 s on 4 vCPUs (Intel Xeon).", "Together these used 73 vCPU-minutes."]}}